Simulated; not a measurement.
{"formula": "Na2ZnCoF6", "space_group": "P2_1/c", "property": "refractive index and optical absorption", "method": {"name": "r²SCAN+U by independent particles, moved to HSE06's gap, without excitons, local fields, phonons or spin–orbit coupling", "program": "dft", "known_error": "We have no test on magnets, and in our tests on 54 other crystals with direct gaps over 1.2 eV, it missed the refractive index measured below the gap by 3% on average."}, "notes": ["In a magnet one shift for all transitions is crude, and those within an ion's own shell, which colour many such crystals, are missing.", "The onsets share the error of HSE06's gap. In our tests on 44 magnetic insulators of 3d metals, HSE06 missed the measured gap, mostly an edge of absorption, by 0.7 eV on average, and was usually too wide.", "The remaining notes are on the crystal's structure and ground state.", "In our tests on five chlorides and bromides, the gap in r²SCAN with a U was up to 1.5 eV too narrow. We have tested no fluoride, whose gap may be several eV too narrow.", "r²SCAN+U can choose the wrong magnetic order, or give one to a crystal that really has none."], "caution": "Some of these results are doubtful; see the notes after them.", "values": {"refractive_index_at_long_wavelengths": 1.46, "electronic_permittivity": 2.14, "refractive_index_at_589_nm": 1.47, "birefringence_at_long_wavelengths": 0.003, "birefringence_at_589_nm": 0.003, "abbe_number": 74, "onset_of_direct_absorption_at_1_per_μm_eV": 6.74, "onset_above_band_gap_eV": 1.72, "onset_of_direct_absorption_at_10_per_μm_eV": 7.87, "direct_absorption_at_589_nm_per_μm": 0, "efficiency_of_an_ideal_solar_cell_0.5_μm_thick_by_direct_absorption_percent": 0.0}, "structure": {"cell": {"a": 5.377, "b": 5.597, "c": 9.4, "beta": 124.73}, "sites": [["Na", "4e", 0.2314, 0.0618, 0.7502], ["Zn", "2a", 0, 0, 0], ["Co", "2d", 0.5, 0, 0.5], ["F", "4e", 0.1351, 0.2008, 0.4402], ["F", "4e", 0.246, 0.6997, 0.4434], ["F", "4e", 0.3601, 0.0428, 0.2489]], "relaxed_in": "r²SCAN+U (U = 2.3 eV on Co)", "starting_structure": "a calculated one from the Alexandria database"}, "ground_state": {"method": "r²SCAN+U", "program": "dft", "energy_above_hull_meV_per_atom": 1, "magnetic_order": "antiferromagnetic"}, "notes_on_the_results": {"notes": ["Every transition is moved up by 1.02 eV, which makes the least direct gap 5.02 eV, as in HSE06. That is also its band gap.", "The transition across r²SCAN+U's least direct gap is forbidden or nearly so: its Kane energy 2|p|²/m is under 0.01 eV. The first transition at that point whose mean Kane energy is 1 eV or more lies 2.84 eV higher.", "Direct absorption that is under 1 per μm, but can still matter in a thick piece, begins at the least direct gap of 5.02 eV.", "Some polarisation reaches 1 per μm at 5.98 eV, but from 6.21 to 6.50 eV none does, and only at 6.75 eV do they all. The first polarisation lies at 34° from a and the last at 63° from a, 60° apart. In between, the strongest absorption falls back to 0.28 per μm, at 6.44 eV.", "Up to 12 eV, the mean ε₂, smoothed by 0.1 eV, has peaks of 0.26 at 7.0 eV, 1.2 at 8.1 eV, 1.3 at 9.0 eV and 1.4 at 10.8 eV.", "A weaker band lies below the main absorption, and the onset at 1 per μm may be either's."]}, "run_times": {"this_property": ["HSE06 single point with band energies (40 atoms, 18 k-points, bands at 6 k-points, spin-polarised): 92 s on 32 vCPUs (Intel Xeon).", "r²SCAN+U single point with independent-particle optics (40 atoms, 96 k-points, 304 bands, k·p interpolation between the k-points, spin-polarised): 7.5 min on 16 vCPUs (Intel Xeon).", "r²SCAN+U single point with independent-particle optics (40 atoms, 96 k-points, 1 k-point for the optics, 84 empty bands, spin-polarised): 1.9 min on 16 vCPUs (AMD EPYC).", "Together these used 3.3 vCPU-hours."]}}